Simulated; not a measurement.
{"formula": "Pb2O(SeO4)", "space_group": "C2/m", "property": "spin–orbit splittings at the band edges", "method": {"name": "r²SCAN with spin–orbit coupling", "program": "dft", "known_error": "In our tests on 11 semiconductors with no atom heavier than tellurium, r²SCAN's split-off energies were typically 5% under the measured ones (in Carrier and Wei, arXiv:cond-mat/0403409), while its gaps are usually too narrow, and its spin splittings have had only one test against measurement (Sakano et al., arXiv:1205.3005)."}, "notes": ["The bands, and so the gap, were made self-consistent with spin–orbit coupling, with no atom moved.", "The crystal has an inversion, which with time reversal keeps every level twofold, so no band's spins are split.", "Coordinates of k are in the reciprocal axes of the conventional cell.", "The remaining notes are on the crystal's structure and ground state.", "The gap in r²SCAN is typically 20 to 30% too narrow, by our tests."], "structure": {"cell": {"a": 14.093, "b": 5.75, "c": 7.21, "beta": 114.62}, "sites": [["Pb", "4i", 0.0186, 0, 0.2633], ["Pb", "4i", 0.3579, 0, 0.8894], ["Se", "4i", 0.3325, 0, 0.3405], ["O", "4g", 0, 0.2465, 0], ["O", "4i", 0.2091, 0, 0.3058], ["O", "4i", 0.4092, 0, 0.5871], ["O", "8j", 0.1458, 0.2686, 0.7718]], "relaxed_in": "r²SCAN", "starting_structure": "a calculated one from the Open Quantum Materials Database"}, "values": {"r²SCAN_gap_without_the_coupling_eV": 2.94, "r²SCAN_gap_with_the_coupling_eV": 2.89, "valence_top_at": "near k = (0.04, 0.58, 0.02)", "conduction_bottom_at": "near k = (1.04, 0, −0.44)", "valence_spin_splitting_meV": 0, "valence_spin_splitting_coefficient_α_eV_Å": 0, "conduction_spin_splitting_meV": 0, "conduction_spin_splitting_coefficient_α_eV_Å": 0}, "ground_state": {"method": "r²SCAN", "program": "dft", "energy_above_hull_meV_per_atom": 0, "magnetic_order": "none"}, "notes_on_the_results": {"notes": ["Without the coupling, neither edge is a threefold level that lies clear of the other bands, so no split-off energy is given."]}, "run_times": {"this_property": ["r²SCAN+SOC single point with band energies (16 atoms, 48 k-points, with a search for the band edges over many further k-points): 15 s on 16 vCPUs (AMD EPYC)."]}}